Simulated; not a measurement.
{"formula": "Y2Ni3CuAs4", "space_group": "P-4m2", "property": "Bader charges", "method": {"name": "r²SCAN, with Bader's analysis of the density", "program": "our DFT code", "known_error": "In our tests on over 100 crystals, our DFT code's and VASP's mean charges of an element differed by 0.01 e in the median, and by about 0.3 e at most, in perchlorates, where our DFT code's match a calculation with all the electrons."}, "notes": ["Sites are numbered by element in the order of the structure's list, and are given only where an element's atoms differ by 0.05 e or more.", "A Bader charge is not an oxidation state: in a salt it's usually smaller, and in an alloy it also counts how the atoms share the space.", "Our own script averages the atoms' charges, and gives any maximum of the density on a bond between two like atoms of a non-metal or metalloid to those atoms.", "Electrons between the atoms, as in an electride, count as an atom's unless the density has a maximum there."], "structure": {"cell": {"a": 4.143, "c": 9.417}, "sites": [["Y", "2g", 0, 0.5, 0.251], ["Ni", "1a", 0, 0, 0], ["Ni", "2g", 0, 0.5, 0.618], ["Cu", "1b", 0.5, 0.5, 0], ["As", "1c", 0.5, 0.5, 0.5], ["As", "1d", 0, 0, 0.5], ["As", "2g", 0, 0.5, 0.8644]], "relaxed_in": "r²SCAN", "starting_structure": "a calculated one from the Alexandria database"}, "values": {"mean_charges_e": {"Y": 1.77, "Ni": -0.23, "Cu": 0.02, "As": -0.72}, "charges_of_unlike_sites_e": {"Ni1": -0.18, "Ni2": -0.25, "As1": -0.51, "As2": -0.52, "As3": -0.92}, "mean_basin_volumes_Å3": {"Y": 15.2, "Ni": 13.3, "Cu": 13.2, "As": 19.5}}, "ground_state": {"method": "r²SCAN", "program": "our DFT code", "energy_above_hull_meV_per_atom": 80, "magnetic_order": "none"}, "run_times": {"this_property": ["Our DFT code, r²SCAN single point with Bader charges (10 atoms, 576 k-points): 82 s on 4 vCPUs (Intel Xeon)."]}}